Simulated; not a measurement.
{"formula": "Mn3TeO8", "space_group": "C2/m", "property": "relaxed structure and formation energy", "method": {"name": "r²SCAN+U+rVV10 (U = 1.7 eV on Mn)", "program": "dft", "known_error": "On oxides and halides with a U in our tests, it missed measured formation enthalpies by 0.03 eV per atom and volumes by 2% on average. Its competing phases and elements may have used any of our builds. Put on one zero, their energies agreed within 0.13 meV per atom in nine of ten, but about one magnetic run in fifty ended in another state."}, "notes": ["A learned potential took the relaxation's first steps, and DFT finished it. No distortion of lower symmetry was looked for, except any that an order of spins or orbitals brings, so the crystal may be unstable against one.", "The values with spin–orbit coupling rest on a further run, with no atom moved and the spins started along c. All the others leave it out.", "The hull is built from a list of measured and predicted phases of these elements, in the same method. Most of those were relaxed by a learned potential and then loosely by DFT, which in a few left the potential's cell as it was.", "The energies of the metals with a U, and of O₂, F₂ and Cl₂, each have a shift that is fitted to measured formation enthalpies.", "A label such as Mn1 counts that element's sites, in the structure's order.", "The formation energy is relative to Mn's fitted energy, trigonal Te and O₂'s fitted energy.", "Its gap is called direct or indirect in the zone of the magnetic cell, which is twice as large as the crystal's primitive cell and folds its bands.", "In our tests on oxides, the gap in r²SCAN with a U missed measured ones by 0.5 eV on average, and was about as often too wide as too narrow.", "r²SCAN+U+rVV10 can choose the wrong magnetic order, or give one to a crystal that really has none."], "caution": "Some of these results are doubtful; see the notes after them.", "values": {"formation_energy_eV_per_atom": -1.712, "energy_above_hull_meV_per_atom": 1, "band_gap_eV": 0.98, "gap_is_direct": false, "least_direct_gap_eV": 1.2, "density_g_per_cm3": 5.49, "volume_Å3_per_atom": 10.6, "magnetic_order": "antiferromagnetic", "kind_of_order_is_decided_in_this_method": false, "net_moment_μB_per_formula_unit": 0.0, "formation_energy_with_spin_orbit_eV_per_atom": -1.707, "band_gap_with_spin_orbit_eV": 0.98, "dimensions_of_bonding": 3, "is_polar": false, "nearest_neighbours_Å": {"Mn–O": 1.91, "Te–O": 1.92}, "neighbours": {"Mn1": "6 O at 1.92 Å [MnO₆ octahedron, angles 81 to 99°]", "Mn2": "6 O (2 at 1.91, 2 at 1.92 and 2 at 2.20 Å) [MnO₆ octahedron, uneven bonds, angles 81 to 99°]", "Te": "6 O at 1.92 Å [TeO₆ octahedron, angles 81 to 99°]", "O1": "3 Mn at 1.92 Å", "O2": "2 Mn at 1.91 Å and 1 Te at 1.92 Å", "O3": "2 Mn at 1.92 and 2.20 Å and 1 Te at 1.92 Å"}, "shortest_distances_of_other_pairs_Å": {"Mn–Mn": 2.91}, "lowest_mixture_of_other_formulas": [{"formula": "Mn2TeO6", "space_group": "P312", "share_of_atoms": 0.75, "formation_energy_eV_per_atom": -1.668, "structure_is_from": "our own calculations"}, {"formula": "MnO2", "space_group": "P4_2/mnm", "share_of_atoms": 0.25, "formation_energy_eV_per_atom": -1.849, "structure_is_from": "the Materials Project"}], "energy_above_that_mixture_meV_per_atom": 1}, "structure": {"cell": {"a": 9.353, "b": 5.828, "c": 4.683, "beta": 95.03}, "sites": [["Mn", "2a", 0, 0, 0], ["Mn", "4f", 0.25, 0.25, 0.5], ["Te", "2b", 0, 0.5, 0], ["O", "4i", 0.1522, 0, 0.3024], ["O", "4i", 0.3485, 0, 0.6943], ["O", "8j", 0.0906, 0.2498, 0.8194]], "relaxed_in": "r²SCAN+U+rVV10 (U = 1.7 eV on Mn)", "before_relaxation": {"source": "a calculated one from the Materials Project", "space_group": "C2/m", "cell": {"a": 10.39, "b": 5.926, "c": 5.874, "beta": 119.96}, "sites": [["Mn", "2a", 0, 0, 0], ["Mn", "4f", 0.25, 0.25, 0.5], ["Te", "2b", 0, 0.5, 0], ["O", "4i", 0.212, 0, 0.2597], ["O", "4i", 0.2826, 0, 0.749], ["O", "8j", 0.0101, 0.2525, 0.7906]]}}, "notes_on_the_results": {"notes": ["The crystal's relaxation moved far from the starting structure.", "Through its 6 O, Mn1 shares edges with 2 Te, and corners with 8 Mn (Mn–O–Mn 130 to 131°). Through its 6 O, Mn2 shares edges with 2 Mn, and corners with 4 Mn (Mn–O–Mn 130 to 131°) and 4 Te. Through its 6 O, Te shares edges with 2 Mn, and corners with 8 Mn.", "The crystal's strongest bonds, judged by their lengths, formed layers before its relaxation, and now form a three-dimensional network. A bond that joins them, Mn–O, has shortened from 3.66 to 2.20 Å.", "Another structure of this formula, one from OQMD in space group P1, lies 24 meV per atom above the crystal.", "The magnetic order is undecided, since the lowest states are too close to rank with confidence.", "The gap depends on the order: in r²SCAN+U+rVV10 and on the same k-points, another state, with a net moment of 3.0 μB per formula unit, has a gap that is 0.10 eV narrower.", "In its magnetic order, a distortion strains the crystal by up to 0.3%, which is averaged out in the structure that is given.", "Occupations of the d shells' natural orbitals, out of 1 for each spin, with U = 1.7 eV on Mn: Mn1, majority 0.99 × 3, 0.52, 0.47 and minority 0.32, 0.30, 0.14, 0.13, 0.06; Mn2, majority 1.00, 0.99 × 2, 0.96, 0.43 and minority 0.25, 0.14, 0.09, 0.07 × 2.", "The electrons with a U may settle in several states, and this is the lowest that a search found in this cell."]}, "run_times": {"relaxation_and_ground_state": ["The learned potential PET-OMat, first guess at the structure, which DFT may not use (12 atoms): 13 s on 4 vCPUs (Intel Xeon).", "r²SCAN+U+rVV10 single point, 2 runs (12 atoms, 60 k-points, spin-polarised): 22 s each on 4 vCPUs (Intel Xeon).", "r²SCAN+U+rVV10 single point, 33 runs (spin-polarised): from 5 s (12 atoms, 180 k-points, light settings) to 1.7 min (48 atoms, 60 k-points, light settings) on 16 vCPUs, summing to 14 min.", "r²SCAN+U+rVV10 search for the lowest filling of the orbitals, 2 runs (spin-polarised, light settings): 38 s (12 atoms, 16 k-points) and 45 s (24 atoms, 12 k-points) on 4 vCPUs (Intel Xeon).", "r²SCAN+U+rVV10 relaxation, 8 runs (spin-polarised): from 18 s (12 atoms, 160 k-points, 5 steps) to 66 s (24 atoms, 80 k-points, 6 steps) on 16 vCPUs, summing to 4.5 min.", "r²SCAN+U+rVV10 single point with band energies, 3 runs (24 atoms, spin-polarised): from 12 s (60 k-points, bands at 14 k-points) to 44 s (384 k-points, bands at 292 k-points) on 16 vCPUs, summing to 87 s.", "r²SCAN+U+rVV10+SOC single point with band energies (24 atoms, 60 k-points, bands at 14 k-points): 27 s on 16 vCPUs (AMD EPYC).", "Together these used 5.5 vCPU-hours."]}}